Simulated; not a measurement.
{"formula": "K2LiCuH4", "space_group": "Fddd", "property": "spin–orbit splittings at the band edges", "method": {"name": "r²SCAN with spin–orbit coupling", "program": "dft", "known_error": "In our tests on 11 semiconductors with no atom heavier than tellurium, r²SCAN's split-off energies were typically 5% under the measured ones (in Carrier and Wei, arXiv:cond-mat/0403409), while its gaps are usually too narrow, and its spin splittings have had only one test against measurement (Sakano et al., arXiv:1205.3005)."}, "notes": ["The bands, and so the gap, were made self-consistent with spin–orbit coupling, with no atom moved.", "The crystal has an inversion, which with time reversal keeps every level twofold, so no band's spins are split.", "Coordinates of k are in the reciprocal axes of the conventional cell.", "The remaining notes are on the crystal's structure and ground state.", "The gap in r²SCAN is typically 20 to 30% too narrow, by our tests."], "values": {"r²SCAN_gap_without_the_coupling_eV": 2.42, "r²SCAN_gap_with_the_coupling_eV": 2.41, "valence_top_at": "near k = (0.49, 0, 0.01)", "conduction_bottom_at": "near k = (0.49, 0, 0.01)", "valence_spin_splitting_meV": 0, "valence_spin_splitting_coefficient_α_eV_Å": 0, "conduction_spin_splitting_meV": 0, "conduction_spin_splitting_coefficient_α_eV_Å": 0}, "structure": {"origin_choice": 2, "cell": {"a": 4.635, "b": 10.994, "c": 20.006}, "sites": [["K", "16g", 0.125, 0.125, 0.2986], ["Li", "8a", 0.125, 0.125, 0.125], ["Cu", "8b", 0.125, 0.125, 0.625], ["H", "32h", 0.0949, 0.2885, 0.8307]], "relaxed_in": "r²SCAN", "starting_structure": "a calculated one from the Alexandria database"}, "ground_state": {"method": "r²SCAN", "program": "dft", "energy_above_hull_meV_per_atom": 16, "magnetic_order": "none"}, "notes_on_the_results": {"notes": ["Without the coupling, neither edge is a threefold level that lies clear of the other bands, so no split-off energy is given."]}, "run_times": {"this_property": ["r²SCAN+SOC single point with band energies (16 atoms, 48 k-points, with a search for the band edges over many further k-points): 6 s on 16 vCPUs (AMD EPYC)."]}}